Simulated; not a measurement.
{"formula": "TiNiZnIn", "space_group": "F-43m", "property": "plasma frequency and Fermi velocity", "method": {"name": "r²SCAN", "program": "The DFT code and BoltzTraP2 26.3.1", "known_error": "In our tests on 28 metals, its plasma frequencies missed the measured ones by 13% in the median and were mostly too high, most of all in the magnets Fe and FeSn, at 1.7 and 2.6 times the measured."}, "notes": ["BoltzTraP2 interpolated the bands from 120 irreducible k-points. The sums over the Fermi surface are at 300 K, without spin–orbit coupling. The plasma frequency is Drude's, unscreened. All electrons are taken to have one mean free path λ, which isn't calculated. Correlations that make electrons heavier are left out."], "values": {"plasma_frequency_eV": 4.27, "rms_fermi_velocity_1e5_m_per_s": 4.73, "resistivity_times_mean_free_path_1e-16_ohm_m2": 12.9}, "structure": {"cell": {"a": 6.217}, "sites": [["Ti", "4a", 0, 0, 0], ["Ni", "4c", 0.25, 0.25, 0.25], ["Zn", "4d", 0.75, 0.75, 0.75], ["In", "4b", 0.5, 0.5, 0.5]], "relaxed_in": "r²SCAN", "starting_structure": "a calculated one from the Open Quantum Materials Database"}, "ground_state": {"method": "r²SCAN", "program": "dft", "energy_above_hull_meV_per_atom": 100, "magnetic_order": "none"}, "notes_on_the_results": {"notes": ["On their own k-mesh, these sums have 0.47 states per eV and atom at the Fermi level."]}, "run_times": {"this_property": ["r²SCAN single point with band energies, 3 runs (4 atoms, 9×9×9 k-mesh): from 8 s (bands at 56 k-points) to 20 s (bands at 320 k-points) on 4 vCPUs (Intel Xeon), summing to 38 s.", "BoltzTraP2, band interpolation and Boltzmann transport, 2 runs (4 atoms, 2 bands): 5 s (56 irreducible k-points) and 5 s (120 irreducible k-points) on 4 vCPUs (AMD EPYC).", "Together these used 3.2 vCPU-minutes."]}}